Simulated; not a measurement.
{"formula": "La2Co2O3Se2", "space_group": "I4/mmm", "property": "refractive index and optical absorption", "method": {"name": "r²SCAN by independent particles, moved to HSE06's gap, without excitons, local fields, phonons or spin–orbit coupling", "program": "dft", "known_error": "We have no test on magnets, and in our tests on 54 other crystals with direct gaps over 1.2 eV, it missed the refractive index measured below the gap by 3% on average."}, "notes": ["The onsets share the error of HSE06's gap. In our tests on 44 magnetic insulators of 3d metals, HSE06 missed the measured gap, mostly an edge of absorption, by 0.7 eV on average, and was usually too wide.", "The remaining notes are on the crystal's structure and ground state.", "r²SCAN can choose the wrong magnetic order, or give one to a crystal that really has none.", "r²SCAN puts the magnetic metals Cr, Fe and Co too low in energy beside many of their compounds, so this crystal's energy above the hull may be too high."], "caution": "Some of these results are doubtful; see the notes after them.", "structure": {"cell": {"a": 4.062, "c": 18.537}, "sites": [["La", "4e", 0, 0, 0.1834], ["Co", "4c", 0, 0.5, 0], ["O", "2a", 0, 0, 0], ["O", "4d", 0, 0.5, 0.25], ["Se", "4e", 0, 0, 0.4063]], "relaxed_in": "r²SCAN", "starting_structure": "a measured one from the Crystallography Open Database"}, "values": {"refractive_index_at_long_wavelengths": 2.31, "electronic_permittivity": 5.35, "refractive_index_at_589_nm": 2.39, "refractive_index_at_589_nm_by_polarisation": {"across c": 2.42, "along c": 2.31}, "birefringence_at_long_wavelengths": 0.094, "birefringence_at_589_nm": 0.11, "abbe_number": 24, "onset_of_direct_absorption_at_1_per_μm_eV": 3.8, "onset_above_band_gap_eV": 0.48, "onset_of_direct_absorption_at_10_per_μm_eV": 4.39, "direct_absorption_at_589_nm_per_μm": 0, "efficiency_of_an_ideal_solar_cell_0.5_μm_thick_by_direct_absorption_percent": 0.3}, "measured": ["The measured optical gap is 1.4 eV, at an unstated temperature, from a direct-gap Tauc plot, on a polycrystal, taken here to be of the form with space group I4/mmm (Gao et al., RSC Advances, 2020).", "A measured optical gap includes the effect of vibrations, which usually narrow it, by as much as 1 eV in the widest gaps. The exciton's binding lowers it too, and only some calculations include that. It can lie above a calculated one where the gap is indirect or forbidden, or where it is read from a Tauc plot, which depends on the kind of transition that is assumed."], "ground_state": {"method": "r²SCAN", "program": "dft", "energy_above_hull_meV_per_atom": 33, "magnetic_order": "antiferromagnetic"}, "notes_on_the_results": {"notes": ["Every transition is moved up by 2.34 eV, which makes the least direct gap 3.36 eV, as in HSE06. The band gap in HSE06 is 3.32 eV, and without phonons nothing is absorbed between the two. The spectrum's run in the DFT code moved the transitions up by 1.61 eV, and our own script moved them from there to HSE06's direct gap, keeping their dipoles and finding the change in ε₁ by the Kramers–Kronig relation.", "The transition across r²SCAN's least direct gap is forbidden or nearly so: its Kane energy 2|p|²/m is under 0.01 eV. The first transition at that point whose mean Kane energy is 1 eV or more lies 1.86 eV higher.", "Direct absorption that is under 1 per μm, but can still matter in a thick piece, begins at the least direct gap of 3.36 eV.", "The polarisations' onsets lie close together: their spread, from where one reaches 1 per μm to where all do, is 0.07 eV.", "Up to 10 eV, the mean ε₂, smoothed, has peaks of 4.6 at 5.4 eV, 7.0 at 7.4 eV, 6.9 at 8.8 eV and 6.8 at 9.6 eV.", "The mean indices, the absorption, its onsets and the efficiency are from n and k averaged over the three principal polarisations, whose permittivities are the eigenvalues of the complex tensor. The electronic permittivity is the mean of those eigenvalues in the static limit, and so needn't be the mean index squared.", "The shift exceeds the gap that it corrects, so the strength of the absorption near the edge is uncertain. Where that absorption is strong, the index is uncertain too, even at long wavelengths. In a magnet one shift for all transitions is crude, and those within an ion's own shell, which colour many such crystals, are missing. Its magnetic order, with its orbitals, has less symmetry than the given structure, and so adds to any difference between polarisations. Domains, or warmth, would average that part out. r²SCAN misplaces the f levels of La, so the transitions from or to them are unreliable.", "The remaining notes are on the crystal's structure and ground state.", "In its magnetic order, a distortion shifts atoms by up to 0.02 Å, which is averaged out in the structure that is given.", "Without a U, the gap in r²SCAN of a compound with moments on an open d shell can be several times too narrow."]}, "run_times": {"this_property": ["HSE06 single point with band energies (36 atoms, 12 k-points, bands at 5 k-points, spin-polarised): 1.9 min on 32 vCPUs (AMD EPYC).", "PBEsol+U single point (36 atoms, 9 k-points, spin-polarised): 19 s on 4 vCPUs (Intel Xeon).", "PBEsol+U single point (36 atoms, 9 k-points, spin-polarised): 18 s on 16 vCPUs (Intel Xeon).", "PBEsol+U search for the lowest filling of the orbitals (36 atoms, 9 k-points, spin-polarised, light settings): 2.7 min on 16 vCPUs (Intel Xeon).", "HSE06 single point with band energies (36 atoms, 12 k-points, bands at 5 k-points, spin-polarised): 27 min on 32 vCPUs (Intel Xeon).", "r²SCAN single point with independent-particle optics, 2 runs (36 atoms, 75 k-points, spin-polarised): 2.4 min (1 k-point for the optics, 184 empty bands) and 81 min (259 empty bands) on 16 vCPUs (AMD EPYC).", "Together these used 38 vCPU-hours.", "Of these, the runs added for an absorption spectrum (methods run: r²SCAN) used 22 vCPU-hours.", "A calculation may also rest on runs that weren't added for it."]}}